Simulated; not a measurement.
{"material": "amorphous In₉Se₉₁", "nominal_atomic_percent": {"In": 9.0, "Se": 91.0}, "how_its_cells_were_made": "A learned potential (a NEP) cooled 6 melts of about 100 atoms (starting temperature 1200 K) at 0.7 K/ps, under 0.3 GPa, and another, PET-MAD, annealed them. VASP, in r²SCAN+rVV10 without spin, then relaxed each glass's atoms and volume at 0 K. The melts were cooled under a load, which was chosen to bring six trial glasses near their measured densities. So fast a quench leaves more disorder than a real glass has, and the composition may really crystallise or unmix.", "cell": "Number 6 of 6. One cell's values scatter about the glass's.", "atoms_in_the_cell": {"In": 8, "Se": 89}, "structure": {"method": "A learned potential's quench, last relaxed in r²SCAN+rVV10 by our DFT code.", "cubic_cell_side_angstrom": 14.301, "positions_angstrom": {"In": [[8.61, 9.71, 12.96], [7.58, 6.66, 3.64], [5.7, 0.8, 9.72], [7.37, 8.92, 6.78], [10.72, 9.42, 3.72], [7.2, 13.28, 5.04], [5.74, 12.17, 13.48], [7.5, 10.16, 2.53]], "Se": [[1.6, 2.28, 4.11], [1.9, 1.66, 6.32], [1.15, 0.34, 12.07], [0.82, 13.14, 10.32], [0.03, 5.33, 0.98], [3.07, 6.41, 11.16], [6.28, 13.66, 1.45], [13.38, 1.43, 12.28], [5.6, 7.57, 8.23], [8.06, 5.84, 6.11], [10.96, 7.93, 5.82], [13.87, 3.74, 12.0], [10.94, 7.48, 10.88], [10.7, 12.97, 12.18], [13.03, 9.8, 2.55], [10.01, 3.04, 10.51], [6.21, 8.78, 4.42], [2.19, 4.84, 0.44], [4.64, 1.07, 1.82], [6.39, 9.78, 0.14], [8.38, 4.75, 10.36], [4.64, 9.35, 9.4], [4.37, 4.53, 6.42], [6.82, 11.65, 7.1], [3.19, 7.59, 4.86], [12.68, 4.36, 4.2], [11.58, 12.66, 6.46], [7.81, 10.09, 10.47], [0.31, 6.82, 7.75], [12.93, 12.85, 3.18], [9.79, 12.28, 7.96], [11.84, 4.6, 6.38], [5.59, 12.15, 3.17], [13.94, 9.83, 5.85], [11.9, 11.41, 10.93], [5.76, 0.67, 12.37], [11.27, 2.49, 7.2], [9.2, 8.04, 2.06], [9.31, 11.62, 3.63], [4.86, 12.57, 10.06], [2.37, 9.79, 8.49], [4.81, 4.87, 11.82], [1.72, 10.68, 4.73], [1.82, 13.51, 1.52], [11.22, 1.25, 1.81], [9.62, 11.9, 14.01], [9.56, 0.05, 9.14], [3.28, 11.88, 12.86], [9.85, 7.46, 12.92], [5.24, 0.78, 5.47], [7.72, 1.1, 8.11], [3.35, 3.1, 11.42], [10.0, 4.65, 1.51], [7.03, 12.26, 11.04], [3.36, 12.86, 7.21], [0.79, 8.43, 9.45], [12.54, 0.89, 3.67], [13.82, 8.65, 13.36], [3.96, 5.43, 4.26], [9.19, 3.83, 3.41], [1.5, 8.23, 1.74], [9.22, 0.71, 5.0], [6.33, 5.11, 1.92], [9.41, 6.55, 9.29], [13.33, 6.34, 13.36], [12.22, 9.79, 0.32], [3.29, 7.0, 1.16], [0.88, 4.77, 8.63], [6.62, 3.94, 6.25], [14.18, 11.34, 11.52], [13.85, 13.18, 1.06], [1.01, 7.57, 4.06], [0.75, 4.47, 4.26], [9.86, 9.2, 7.46], [8.99, 1.32, 2.78], [6.86, 2.52, 13.38], [3.87, 8.47, 11.61], [8.98, 1.51, 13.65], [14.3, 0.35, 6.9], [7.92, 5.25, 0.26], [1.98, 12.91, 5.21], [10.51, 3.07, 12.79], [4.62, 11.06, 6.32], [13.08, 1.63, 8.43], [5.72, 2.15, 3.61], [13.3, 11.32, 7.48], [13.18, 4.58, 9.95], [2.73, 11.46, 0.84], [3.74, 2.42, 9.2]]}}, "density": {"method": "The volume that VASP's r²SCAN+rVV10 gave after the learned potential's quench.", "known_error": "It was about 4% under the measured density in 32 chalcogenide glasses and films.", "g_per_cm3": 4.51}, "thermal_conductivity": {"method": "Calculated by the harmonic theory of Allen and Feldman, in r²SCAN+rVV10 without spin, by our plane-wave PAW DFT code. That relaxed the cell's atoms again at its volume, to 0.003 eV/Å, and found its force constants by perturbation theory, at 300 eV and Γ. They were interpolated to 4×4×4 wavevectors, with the long-ranged forces of the Born charges. A mode's diffusivity sums its couplings to the others by the heat flux, and we gave that sum's delta function a Gaussian's standard deviation of 0.36 meV, which is four spacings of the lower half of the modes. The modes have Bose–Einstein statistics, and the structure is frozen at every temperature. Anharmonicity, the long free paths of sound waves, any electrons' heat and a film's interfaces are left out.", "known_error": "It usually reads low, and it failed its check on changes. For about 35 chalcogenide glasses and films at room temperature, it gave a median of about 0.75 of the measured value, and 0.6 to 1.15 for eight in ten. Most bulk selenides read about 0.7, as did Ge₂Sb₂Te₅, the best-measured film, while one laboratory's films and two Te-rich glasses mostly read high. It followed the changes among bulk Ge–Ga–Se glasses, but among like tellurides it did worse than assuming none. Other temperatures are unchecked, and many such glasses soften or crystallise below 600 K.", "at_300_k_w_per_m_k": 0.132, "along_x_y_and_z_at_300_k_w_per_m_k": [0.131, 0.156, 0.109], "by_temperature_w_per_m_k": {"100 K": 0.123, "150 K": 0.128, "200 K": 0.13, "250 K": 0.131, "300 K": 0.132, "400 K": 0.132, "500 K": 0.133, "600 K": 0.133}}, "dielectric_response": {"method": "Perturbation theory in r²SCAN+rVV10 by our DFT code, on one shifted k-point, with the ions' part from the harmonic modes at Γ. One soft mode can dominate that part in a cell.", "known_error": "These weren't checked against measurements, and defect levels in a quenched cell's gap can inflate them. In 99 chalcogenide cells the electronic constant was a median 6% above that of a method in VASP, and the static one 9%. In this cell, the program warned that the k-points may be too few for this response.", "electronic_dielectric_constant": 8.11, "static_dielectric_constant": 11.6, "mean_born_charges_e": {"In": 2.98, "Se": -0.27}}, "run_times": ["r²SCAN+rVV10 relaxation, perturbation theory with a field and Allen–Feldman sums in our DFT code (97 atoms): 1,005 s on 16 vCPUs (AMD EPYC)."]}